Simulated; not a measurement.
{"formula": "Rb4NaCu3F12", "space_group": "I4/mmm", "property": "electric field gradients and quadrupole couplings", "method": {"name": "r²SCAN", "program": "dft", "known_error": "In our tests on 74 crystals, none a known magnet or with a U, 83 quadrupole couplings lay typically 10% from the measured ones, but small ones can be far off, and in four salts with nearly degenerate d orbitals Fe's Mössbauer splittings were mostly 1.6 to 3 times too large."}, "notes": ["The gradients are for atoms at rest. Vzz is the tensor's principal value of largest size. A coupling is the size of eQVzz/h, for the isotope's tabulated quadrupole moment Q (Stone, IAEA, INDC(NDS)-0833, 2021). A site's number counts its element's sites in the structure's order.", "The gradients are those of the magnetic state, whose order, uneven filling of the orbitals or slight distortion can give a site a gradient or an asymmetry that the structure's symmetry forbids. Where it makes a site's atoms differ, the largest is given. An NQR line leaves out the hyperfine field of that order, which would split it.", "The remaining notes are on the crystal's structure and ground state.", "r²SCAN can choose the wrong magnetic order, or give one to a crystal that really has none."], "caution": "The crystal's structure or ground state is in some doubt; see the notes after the results.", "values": {"sites": {"Rb": {"Vzz_1e21_V_per_m2": 1.32, "asymmetry": 0.64, "isotope": "87Rb", "quadrupole_coupling_size_MHz": 4.27, "highest_NQR_line_MHz": 2.27}, "Na": {"Vzz_1e21_V_per_m2": -0.72, "asymmetry": 0.0, "isotope": "23Na", "quadrupole_coupling_size_MHz": 1.81, "highest_NQR_line_MHz": 0.904}, "Cu1": {"Vzz_1e21_V_per_m2": 2.46, "asymmetry": 0.0, "Vzz_axis": "along c (towards a neighbouring F)", "isotope": "63Cu", "quadrupole_coupling_size_MHz": 13.1, "highest_NQR_line_MHz": 6.54}, "Cu2": {"Vzz_1e21_V_per_m2": -14.7, "asymmetry": 0.61, "Vzz_axis": "at right angles to c", "isotope": "63Cu", "quadrupole_coupling_size_MHz": 78.0, "highest_NQR_line_MHz": 41.4}, "F1": {"Vzz_1e21_V_per_m2": 14.5, "asymmetry": 0.0}, "F2": {"Vzz_1e21_V_per_m2": 11.5, "asymmetry": 0.0}, "F3": {"Vzz_1e21_V_per_m2": 11.2, "asymmetry": 0.05}, "F4": {"Vzz_1e21_V_per_m2": 13.8, "asymmetry": 0.0}}}, "structure": {"cell": {"a": 8.325, "c": 8.143}, "sites": [["Rb", "8f", 0.25, 0.25, 0.25], ["Na", "2a", 0, 0, 0], ["Cu", "2b", 0, 0, 0.5], ["Cu", "4c", 0, 0.5, 0], ["F", "4d", 0, 0.5, 0.25], ["F", "4e", 0, 0, 0.2695], ["F", "8i", 0.2766, 0, 0], ["F", "8j", 0.2629, 0.5, 0]], "relaxed_in": "r²SCAN", "starting_structure": "a calculated one from the Alexandria database"}, "ground_state": {"method": "r²SCAN", "program": "dft", "energy_above_hull_meV_per_atom": 0, "magnetic_order": "antiferromagnetic", "kind_of_order_is_decided_in_this_method": false}, "notes_on_the_results": {"notes": ["By Löwdin's projections, Cu1's d orbitals hold 8.91 electrons, and dxy + dx²−y² − (dxz + dyz)/2 − dz² is +0.16, with z along the axis of Vzz; Cu2's d orbitals hold 9.11 electrons, and dxy + dx²−y² − (dxz + dyz)/2 − dz² is −0.52, with z along the axis of Vzz. These counts move charge from anions to cations, so they compare only between sites with like neighbours, and to about 0.03 electron. A positive imbalance makes Vzz more positive, but uneven p orbitals, which aren't counted, often outweigh it.", "The remaining notes are on the crystal's structure and ground state.", "The crystal's relaxation began in space group Im-3m with 20 atoms in the primitive cell, and didn't keep that symmetry.", "The magnetic order is undecided, since the states that were compared may fill their orbitals differently.", "Against the structure on which the magnetic orders were first compared, the lowest one's relaxation strains the crystal by up to 1.3% and shifts atoms by up to 0.11 Å.", "Without a U, the gap in r²SCAN of a compound with moments on an open d shell can be several times too narrow."]}, "run_times": {"this_property": ["r²SCAN single point with electric field gradients (40 atoms, 256 k-points, spin-polarised): 1.7 min on 16 vCPUs (Intel Xeon).", "r²SCAN single point (40 atoms, 256 k-points, spin-polarised): 1.9 min on 16 vCPUs (Intel Xeon).", "Together these used 58 vCPU-minutes."]}}